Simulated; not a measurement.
{"formula": "SrMgB2O5", "space_group": "P2_1/c", "property": "point defect", "of": {"defect": "Al on Mg's site"}, "method": {"name": "r²SCAN supercell at one k-point, searched from several starting structures in PBEsol, corrected for its size, and set against HSE06's band edges", "program": "VASP 6.6.1, with our DFT code for the band edges and the permittivity, and pydefect 0.10.1 for the correction"}, "notes": ["Charges from +1 to −1 were calculated, in a supercell of 144 atoms whose images lie 12.4 Å apart. There, at one mean-value k-point, away from Γ, VASP relaxed eleven defect structures with PBEsol, and then, with r²SCAN, the best at each charge that the defect held. A relaxation stops, often at its first step in the second functional, once it is predicted to gain under 4 meV more in the first or 8 meV in the second, and that gain is counted. One that runs out of steps may have up to 50 meV left. The size correction (after Kumagai and Oba) uses a static permittivity of 6.9 to 9.0 by axis.", "The remaining notes are on the crystal's structure and ground state.", "The gap in r²SCAN is typically 20 to 30% too narrow, by our tests."], "caution": "Some of these results are doubtful; see the notes after them.", "values": {"host_band_gap_eV": 6.62, "stable_charges": [1, -1], "transition_levels": [{"charges": "+1/-1", "above_valence_band_eV": 5.39, "below_conduction_band_eV": 1.23}], "formation_energy_with_fermi_level_at_valence_band_top_eV": {"+1": -3.52, "0": 2.27, "-1": 7.26}, "formation_energy_with_fermi_level_in_mid_gap_eV": -0.21, "growth_for_these_energies": {"favours_the_defect": "most", "chemical_potentials_from_elements_at_0_K_eV": {"Al": -1.88, "Mg": -1.75}, "in_equilibrium_with": ["solid Mg₂B₂O₅ from the Materials Project", "solid SrB₄O₇ from the Materials Project", "solid Sr₂Mg(BO₃)₂ from the Materials Project", "solid SrB₆ from the Materials Project", "solid SrAlB₃O₇ (structure by analogy)"]}, "capture_of_a_carrier": {"charge_before": -1, "captures": "hole", "zero_phonon_line_eV": 4.99, "relaxation_energy_eV": 2.15, "mean_phonon_energy_meV": 99, "huang_rhys_factor": 21.8, "classical_barrier_to_nonradiative_capture_eV": 0.94, "emission_peak_if_radiative_eV": 2.84, "emission_width_at_300_K_eV": 1.11}}, "structure": {"cell": {"a": 6.466, "b": 5.333, "c": 12.036, "beta": 102.59}, "sites": [["Sr", "4e", 0.1852, 0.1097, 0.1905], ["Mg", "4e", 0.347, 0.5857, 0.3945], ["B", "4e", 0.183, 0.0904, 0.4325], ["B", "4e", 0.3558, 0.6334, 0.1172], ["O", "4e", 0.1281, 0.1817, 0.8845], ["O", "4e", 0.1514, 0.6226, 0.8699], ["O", "4e", 0.2849, 0.082, 0.5493], ["O", "4e", 0.3774, 0.6036, 0.2303], ["O", "4e", 0.3978, 0.6493, 0.5666]], "relaxed_in": "r²SCAN", "starting_structure": "a calculated one from the Materials Project"}, "ground_state": {"method": "r²SCAN", "program": "our DFT code", "energy_above_hull_meV_per_atom": 0, "magnetic_order": "none"}, "notes_on_the_results": {"notes": ["Aligned by the mean electrostatic potential, HSE06's valence-band top lies 0.85 eV below r²SCAN's, and its conduction-band bottom 0.26 eV above r²SCAN's, whose gap is 5.51 eV with the supercell's settings. Unless it is said below, a deep level stays put while those edges move, so its depth changes by that edge's shift.", "The level (+1/−1) takes more than one electron at once (negative U), and there the charge 0 lies 0.40 eV higher.", "At a charge of +1, it has 5 O at 1.81 to 1.92 Å, where Mg had 5 O at 1.99 to 2.05 Å. At a charge of −1, it has 5 O at 1.77 to 1.97 Å, where Mg had 5 O at 1.99 to 2.05 Å.", "At a charge of −1 the defect can capture a hole from the valence-band top, which frees 4.99 eV. The atoms then move, by 2.6 amu^½ Å in mass-weighted distance, and give 2.15 eV to phonons, so the emission peaks at 2.84 eV. Of that relaxation, 0.38 eV is the correction for the cell's size, mostly for the ions' polarisation beyond it. The motion and its forces are only those within the cell. By the forces that set off that motion, the phonons' mean energy is 99 meV, and so the Huang–Rhys factor is 22. That makes the band 1.09 eV wide at half its height in the cold, and 1.11 eV at 300 K. The two states' parabolas cross 0.94 eV up, which is the classical barrier to capture without light. Any error in HSE06's gap passes into these energies. This capture is at the level (0/−1), 4.99 eV above the valence-band top and 1.63 eV below the conduction-band bottom. That isn't among the levels above, since the state at a charge of 0 misses being stable by 0.40 eV where it comes nearest. In that state, with one unpaired electron and 59% of the atoms' spin on two B and one O, it has 5 O at 1.79 to 1.94 Å, where Mg had 5 O at 1.99 to 2.05 Å. Stiff modes rule the phonons' mean energy, so the Huang–Rhys factor is a lower bound. The hole is taken from its band's edge, though by this method it first traps itself in this crystal, by 1.12 eV, which would lower the zero-phonon line by as much. In our tests in GaN, this method's emission peaks were 0.15 to 0.9 eV too low.", "O₂ is taken as no richer than at 1000 K and 1 bar, and all else is at 0 K. With the Fermi level less than 3.52 eV above the valence-band top its energy is below zero, so it would form until it had pushed the Fermi level back.", "Only the nearest neighbours are listed, so longer bonds may be left out. HSE06 often makes so wide a gap too narrow, by a few tenths of an eV or, in the widest, by over 2 eV, so levels may lie further from one edge or both than is given, and one just inside the true gap may be missed. The edges' error also passes into the formation energies of charged states, and of those with a shallow or localised carrier."], "on_the_method": {"known_error": "Twenty donors' levels were 0.15 eV from measured ones on average, but the seven deeper than 0.1 eV were 0.4 off and the worst 1.4; formation energies were 0.5 eV off for Schottky and Frenkel pairs, nearly all in halides, and a like calculation of neutral oxygen vacancies was 0.8 eV off."}}, "run_times": {"this_property": ["Our DFT code, r²SCAN single point (36 atoms, 24 k-points): 11 s on 4 vCPUs (AMD EPYC).", "Our DFT code, HSE06 single point with band energies (36 atoms, 12 k-points, bands at 2 k-points): 89 s on 16 vCPUs (AMD EPYC).", "Our DFT code, r²SCAN single point with band energies (36 atoms, 60 k-points, bands at 4 k-points): 10 s on 16 vCPUs (AMD EPYC).", "Our DFT code, r²SCAN DFPT Γ-point phonons, permittivity and Born charges with their ground state (36 atoms, 24 k-points, further k-points of its own for the field's response): 1.8 min on 16 vCPUs (AMD EPYC).", "pydefect, finite-size charge corrections, 11 runs: 2 to 3 s each on 4 vCPUs (AMD EPYC), summing to 30 s.", "Its runs, timed or not, include those on the perfect crystal, and any on an element, but not those behind its hull of competing phases."]}}